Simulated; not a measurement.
{"formula": "CsCdBr3", "space_group": "Pm-3m", "property": "electronic permittivity and Born charges", "method": {"name": "HSE06 perturbation theory, with the ions held, on the structure from r²SCAN+rVV10", "program": "dft", "known_error": "In our tests of HSE06 on 19 crystals without moments, the electronic permittivity was typically 2% from the measured one, and at worst 35% too low."}, "notes": ["The indices and the reflectance, at normal incidence, hold well below the gap and above the vibrations, and the polarisability is by Clausius and Mossotti's relation.", "Tensors have x along a and y in the plane of a and b, and a Born tensor is that of the atom at its site's listed position, with a row for each direction of the field.", "The structure's stability wasn't tested in HSE06.", "The remaining notes are on the crystal's structure and ground state.", "A real form can lie above another if it is made at high pressure or temperature. DFT can also misrank two forms, as r²SCAN puts rutile above anatase, and hcp Co above bcc.", "The gap of a halide in r²SCAN+rVV10 is typically 25 to 35% too narrow, by our tests."], "caution": "Some of these results are doubtful; see the notes after them.", "values": {"electronic_permittivity": 3.65, "refractive_index": 1.91, "principal_refractive_indices": [1.91, 1.91, 1.91], "birefringence": 0.0, "reflectance_below_the_gap": 0.098, "electronic_polarisability_Å3_per_formula_unit": 18.6, "electronic_permittivity_tensor": [[3.65, 0, 0], [0, 3.65, 0], [0, 0, 3.65]], "born_charges_e": [{"site": "Cs", "mean": 1.34}, {"site": "Cd", "mean": 2.92}, {"site": "Br", "mean": -1.42, "tensor": [[-2.5, 0, 0], [0, -0.88, 0], [0, 0, -0.88]]}]}, "measured": ["Measured on CsCdBr3 (P63/mmc): refractive index 1.76 (at 1000 nm, quoted in a review table).", "Measured on CsCdBr3 (hexagonal, P63/mmc): refractive index 1.76 (at 1000 nm)."], "structure": {"cell": {"a": 5.494}, "sites": [["Cs", "1a", 0, 0, 0], ["Cd", "1b", 0.5, 0.5, 0.5], ["Br", "3c", 0, 0.5, 0.5]], "relaxed_in": "r²SCAN+rVV10", "starting_structure": "a calculated one from the Materials Project"}, "ground_state": {"method": "r²SCAN+rVV10", "program": "dft", "energy_above_hull_meV_per_atom": 18, "magnetic_order": "none"}, "notes_on_the_results": {"notes": ["Where the gap without exact exchange is narrow or closed, as it is here, HSE06's electronic permittivity can be far off.", "The remaining notes are on the crystal's structure and ground state.", "The crystal lies 18 meV per atom above another structure of this formula, one from the Materials Project in space group P6_3/mmc."]}, "run_times": {"this_property": ["HSE06 single point (5 atoms, 32 k-points): 8 s on 16 vCPUs (AMD EPYC).", "HSE06 DFPT permittivity and Born charges with their ground state (5 atoms, 32 k-points, 32-point k-mesh for the field's response in a reduced basis, 384-point k-mesh for the sum of the electric susceptibility, 3×3×3 k-mesh for the exact exchange in that response): 3.0 min on 16 vCPUs (Intel Xeon).", "Together these used 49 vCPU-minutes."]}}